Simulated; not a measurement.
{"series": "on α-cristobalite SiO₂(101) with 4.9 single silanols per nm²: M(NMe₂)₄ binds at O–H and loses NMe₂ as HNMe₂", "what_changes": "the central atom M", "about": "These values are gathered from the members' own records, and the series may have further members that aren't given here. A pair of members is compared in the methods that have both. The methods disagree on it if two put it in opposite orders, each by more than any stated margin, and it's otherwise too close to tell if one is within that margin. Signs are counted likewise. A percentage is null where the mean size is within the margin. Agreement between methods doesn't show that they're right.", "quantities": [{"quantity": "the adsorption energy, in eV", "methods_and_checks": ["Plane-wave PAW DFT on slabs in the DFT code, with no zero-point terms. A learned potential proposed the structures, r²SCAN+rVV10 converged them, and any other method is a single point on those. This sort of step missed our check against measurements. Against 4 measured apparent activation energies, of silanes with silica's OH and of water with Al–CH₃, with zero-point terms added, r²SCAN+rVV10 was off by 0.27 eV on average (31% of their mean size), and too low in 2. On the same structures the error was 0.26 eV (30%) in HSE06-D3(BJ), 0.28 eV (33%) in rev-vdW-DF2, 0.48 eV (56%) in RPBE. Of 5 differences over 0.3 eV between those cases, r²SCAN+rVV10 had the right sign in 3, and was off by 0.45 eV (55%) on average. One reference was measured in supercritical CO₂, and one is our slope through two measured rates. No barrier of a metal precursor, or on a nitride, was checked. As a rough test of energies, one molecule's ligand exchanges in r²SCAN+rVV10 released this share of a whole cycle's measured heat, which includes the film's condensation: 72% for Al₂O₃. RPBE has no dispersion term, so can put a state that dispersion binds, as it does a large adsorbed molecule, far too high. The methods' agreement is therefore also counted without it."], "members": [{"member": "Mo", "note": "Its own record lists a doubt.", "r²SCAN+rVV10": -0.97, "HSE06-D3(BJ)": -1.01, "rev-vdW-DF2": -0.85, "RPBE": 0.16, "ωB97M-V": -0.92}, {"member": "Sn", "r²SCAN+rVV10": -1.42, "HSE06-D3(BJ)": -1.42, "rev-vdW-DF2": -1.33, "RPBE": 0.04, "ωB97M-V": -1.31}, {"member": "V", "note": "Its own record lists a doubt.", "r²SCAN+rVV10": -0.98, "HSE06-D3(BJ)": -0.99, "rev-vdW-DF2": -0.87, "RPBE": 0.12, "ωB97M-V": -0.93}, {"member": "Zr", "r²SCAN+rVV10": -1.12, "HSE06-D3(BJ)": -1.15, "rev-vdW-DF2": -0.97, "RPBE": 0.24, "ωB97M-V": -1.03}], "agreement": {"margin": 0.03, "all methods but RPBE": {"on_each_member's_sign": {"agree": 4, "disagree": 0}, "on_each_pair's_order": {"agree": 5, "disagree": 0, "too_close_to_tell": 1}}, "all methods": {"on_each_member's_sign": {"agree": 0, "disagree": 4}, "on_each_pair's_order": {"agree": 3, "disagree": 2, "too_close_to_tell": 1}}, "HSE06-D3(BJ) against r²SCAN+rVV10": {"on_each_member's_sign": {"agree": 4, "disagree": 0}, "on_each_pair's_order": {"agree": 5, "disagree": 0, "too_close_to_tell": 1}, "mean_difference": -0.02, "mean_absolute_difference_as_percent_of_the_mean_size": 1.8, "mean_absolute_difference_in_changes_between_members_as_percent_of_their_mean_size": 9.4}, "rev-vdW-DF2 against r²SCAN+rVV10": {"on_each_member's_sign": {"agree": 4, "disagree": 0}, "on_each_pair's_order": {"agree": 5, "disagree": 0, "too_close_to_tell": 1}, "mean_difference": 0.117, "mean_absolute_difference_as_percent_of_the_mean_size": 10.5, "mean_absolute_difference_in_changes_between_members_as_percent_of_their_mean_size": 12.8}, "ωB97M-V against r²SCAN+rVV10": {"on_each_member's_sign": {"agree": 4, "disagree": 0}, "on_each_pair's_order": {"agree": 5, "disagree": 0, "too_close_to_tell": 1}, "mean_difference": 0.075, "mean_absolute_difference_as_percent_of_the_mean_size": 6.7, "mean_absolute_difference_in_changes_between_members_as_percent_of_their_mean_size": 14.8}, "RPBE against r²SCAN+rVV10": {"on_each_member's_sign": {"agree": 0, "disagree": 4}, "on_each_pair's_order": {"agree": 3, "disagree": 2, "too_close_to_tell": 1}, "mean_difference": 1.26, "mean_absolute_difference_as_percent_of_the_mean_size": 112.5, "mean_absolute_difference_in_changes_between_members_as_percent_of_their_mean_size": 87.9}}}, {"quantity": "the reaction energy, in eV", "methods_and_checks": ["Plane-wave PAW DFT on slabs in the DFT code, with no zero-point terms. A learned potential proposed the structures, r²SCAN+rVV10 converged them, and any other method is a single point on those. This sort of step missed our check against measurements. Against 4 measured apparent activation energies, of silanes with silica's OH and of water with Al–CH₃, with zero-point terms added, r²SCAN+rVV10 was off by 0.27 eV on average (31% of their mean size), and too low in 2. On the same structures the error was 0.26 eV (30%) in HSE06-D3(BJ), 0.28 eV (33%) in rev-vdW-DF2, 0.48 eV (56%) in RPBE. Of 5 differences over 0.3 eV between those cases, r²SCAN+rVV10 had the right sign in 3, and was off by 0.45 eV (55%) on average. One reference was measured in supercritical CO₂, and one is our slope through two measured rates. No barrier of a metal precursor, or on a nitride, was checked. As a rough test of energies, one molecule's ligand exchanges in r²SCAN+rVV10 released this share of a whole cycle's measured heat, which includes the film's condensation: 72% for Al₂O₃. RPBE has no dispersion term, so can put a state that dispersion binds, as it does a large adsorbed molecule, far too high. The methods' agreement is therefore also counted without it."], "members": [{"member": "Mo", "note": "Its own record lists a doubt.", "r²SCAN+rVV10": -1.06, "HSE06-D3(BJ)": -1.16, "rev-vdW-DF2": -0.96, "RPBE": -0.24, "ωB97M-V": -1.08}, {"member": "Sn", "r²SCAN+rVV10": -1.48, "HSE06-D3(BJ)": -1.54, "rev-vdW-DF2": -1.38, "RPBE": -0.74, "ωB97M-V": -1.4}, {"member": "V", "note": "Its own record lists a doubt. In RPBE another of its products lies lower.", "r²SCAN+rVV10": -1.29, "HSE06-D3(BJ)": -1.4, "rev-vdW-DF2": -1.19, "RPBE": -0.46, "ωB97M-V": -1.32}, {"member": "Zr", "note": "In RPBE another of its products lies lower.", "r²SCAN+rVV10": -1.9, "HSE06-D3(BJ)": -1.94, "rev-vdW-DF2": -1.72, "RPBE": -0.79, "ωB97M-V": -1.94}], "agreement": {"margin": 0.03, "all methods but RPBE": {"on_each_member's_sign": {"agree": 4, "disagree": 0}, "on_each_pair's_order": {"agree": 6, "disagree": 0}}, "all methods": {"on_each_member's_sign": {"agree": 4, "disagree": 0}, "on_each_pair's_order": {"agree": 6, "disagree": 0}}, "HSE06-D3(BJ) against r²SCAN+rVV10": {"on_each_member's_sign": {"agree": 4, "disagree": 0}, "on_each_pair's_order": {"agree": 6, "disagree": 0}, "mean_difference": -0.0775, "mean_absolute_difference_as_percent_of_the_mean_size": 5.4, "mean_absolute_difference_in_changes_between_members_as_percent_of_their_mean_size": 9.2}, "rev-vdW-DF2 against r²SCAN+rVV10": {"on_each_member's_sign": {"agree": 4, "disagree": 0}, "on_each_pair's_order": {"agree": 6, "disagree": 0}, "mean_difference": 0.12, "mean_absolute_difference_as_percent_of_the_mean_size": 8.4, "mean_absolute_difference_in_changes_between_members_as_percent_of_their_mean_size": 8.9}, "ωB97M-V against r²SCAN+rVV10": {"on_each_member's_sign": {"agree": 4, "disagree": 0}, "on_each_pair's_order": {"agree": 6, "disagree": 0}, "mean_difference": -0.0025, "mean_absolute_difference_as_percent_of_the_mean_size": 3.0, "mean_absolute_difference_in_changes_between_members_as_percent_of_their_mean_size": 13.7}, "RPBE against r²SCAN+rVV10": {"on_each_member's_sign": {"agree": 4, "disagree": 0}, "on_each_pair's_order": {"agree": 6, "disagree": 0}, "mean_difference": 0.875, "mean_absolute_difference_as_percent_of_the_mean_size": 61.1, "mean_absolute_difference_in_changes_between_members_as_percent_of_their_mean_size": 41.3}}}]}